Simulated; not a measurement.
{"formula": "FeNi3As2", "space_group": "P-1", "property": "magnetic ground state among collinear orders", "method": {"name": "r²SCAN", "program": "dft", "known_error": "On metals of V to Ni other than oxides and halides in our tests, it told rightly whether a magnet has a net moment or is an antiferromagnet in 82 of 96, made strong magnets' net moments 14% too large on average, and gave moments to 13 of 22 that have no magnetic order. Its competing phases and elements may have used any of our builds. Put on one zero, their energies agreed within 0.13 meV per atom in nine of ten, but about one magnetic run in fifty ended in another state."}, "notes": ["The moments are spins alone, and a site's is that within a sphere whose radius is about 0.4 of its atom's shortest bond.", "A label such as Ni2 counts that element's sites, in the structure's order.", "r²SCAN puts the magnetic metals Cr, Fe and Co too low in energy beside many of their compounds, so one that has been made can seem unstable, most of all where that element is among its competing phases.", "Plain r²SCAN's moments in the antiferromagnetic metals that we tested were about right where the measured ones are large, but 1 to 2 μB too high where those are about 2 μB or less. Plain r²SCAN also gives moments, small or large, to many metals that have no magnetic order."], "caution": "Some of these results are doubtful; see the notes after them.", "values": {"magnetic_order": "antiferromagnetic", "kind_of_order_is_decided_in_this_method": true, "net_moment_μB_per_formula_unit": 0.0, "site_moments_μB": {"Fe": [2.43, -2.43], "Ni2": [0.04, -0.04], "Ni1": [0.21, -0.21], "Ni3": [0.14, -0.14]}, "list_of_orders_from_another_structure_or_filling": [{"order": "spins opposed in none of the Fe–Fe pairs at 2.50 Å, all at 5.18 Å and half at 6.42 Å", "energy_meV_per_magnetic_atom": -42}, {"order": "the ground state's order (spins opposed in half of the Fe–Fe pairs at 2.50 Å, all at 5.18 Å and half at 6.42 Å)", "energy_meV_per_magnetic_atom": -9.0}, {"order": "spins opposed in none of the Fe–Fe pairs at 2.50 Å, none at 5.18 Å and all at 6.42 Å", "energy_meV_per_magnetic_atom": -5.7}, {"order": "parallel spins", "energy_meV_per_magnetic_atom": 0}, {"order": "spins opposed in all of the Fe–Fe pairs at 2.50 Å, all at 5.18 Å and half at 6.42 Å", "energy_meV_per_magnetic_atom": 141}]}, "structure": {"cell": {"a": 5.055, "b": 5.16, "c": 6.547, "alpha": 69.77, "beta": 70.56, "gamma": 88.08}, "sites": [["Fe", "2i", 0.235, 0.4981, 0.002], ["Ni", "2i", 0.1406, 0.3825, 0.6621], ["Ni", "2i", 0.2508, 0.0008, 0.0027], ["Ni", "2i", 0.3646, 0.1171, 0.3307], ["As", "2i", 0.1237, 0.8829, 0.7192], ["As", "2i", 0.3833, 0.6274, 0.2738]], "relaxed_in": "r²SCAN", "starting_structure": "a calculated one from the Alexandria database"}, "ground_state": {"method": "r²SCAN", "program": "dft", "energy_above_hull_meV_per_atom": 104}, "notes_on_the_results": {"notes": ["By their coarse meshes of k-points, the list's energies can be several meV off.", "The runs in the list of orders had another structure, spin state or filling of the orbitals than the ground state, so their energies don't measure the coupling of its spins.", "The crystal's relaxation began in space group Ibam with 12 atoms in the primitive cell, and didn't keep that symmetry.", "Spins are parallel out to 2.38 Å, and opposed in all of the Fe–Fe pairs at 2.67 Å. The spins form (1 −1 0) layers 1.7 to 1.9 Å apart, two up and two down.", "This is the lowest state found from nine collinear starts. The list's distances and energies, per Fe, are from rougher runs with fewer k-points, on the structure to which parallel spins first relaxed. With the two compared states relaxed and with the full k-points, this state lies 55 meV per Fe below parallel spins. The order that is lowest in the list ends 13.7 meV per Fe above this one. The list leaves out further states, from +29 up.", "This order ends lower than in the list, after a relaxation that strains the crystal by up to 5.5% and shifts atoms by up to 0.28 Å.", "Parallel spins gain 47 meV per Fe by a distortion that changes the crystal's symmetry, to which an opposed order led, and the comparison allows for that."]}}